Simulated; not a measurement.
{"formula": "Ba2LuTaO6", "space_group": "Fm-3m", "property": "refractive index and optical absorption", "method": {"name": "r²SCAN by independent particles, moved to HSE06's gap, without excitons, local fields, phonons or spin–orbit coupling", "program": "dft", "known_error": "In our tests on 54 crystals with direct gaps over 1.2 eV, it missed the refractive index measured below the gap by 3% on average, while Abbe numbers were about a quarter too high, and absorption near the edge was often only half the measured."}, "notes": ["r²SCAN puts lutetium's filled 4f level too high, so it may form the valence top here or mix into it, where a real crystal's doesn't.", "The onsets share the error of HSE06's gap. In our tests on 35 oxides of early transition metals to which it gave over 4 eV, HSE06's gap was always wider than the measured one, mostly an edge of absorption, by 1.0 eV on average.", "The remaining notes are on the crystal's structure and ground state.", "In a wide-gap oxide of Ti, V, Nb, Ta, Mo or W, the gap in r²SCAN is typically 0 to 15% below the measured edge of absorption, by our tests.", "With spin–orbit coupling a gap in r²SCAN is usually too narrow, so it needn't be nearer the real one than the gap without."], "caution": "Some of these results are doubtful; see the notes after them.", "structure": {"cell": {"a": 8.385}, "sites": [["Ba", "8c", 0.25, 0.25, 0.25], ["Lu", "4a", 0, 0, 0], ["Ta", "4b", 0.5, 0.5, 0.5], ["O", "24e", 0.2621, 0, 0]], "relaxed_in": "r²SCAN", "starting_structure": "a calculated one from the Materials Project"}, "values": {"refractive_index_at_long_wavelengths": 2.03, "electronic_permittivity": 4.1, "refractive_index_at_589_nm": 2.07, "abbe_number": 37, "onset_of_direct_absorption_at_1_per_μm_eV": 5.05, "onset_above_band_gap_eV": 0.0, "onset_of_direct_absorption_at_10_per_μm_eV": 5.37, "direct_absorption_at_589_nm_per_μm": 0, "efficiency_of_an_ideal_solar_cell_0.5_μm_thick_by_direct_absorption_percent": 0.0}, "ground_state": {"method": "r²SCAN", "program": "dft", "energy_above_hull_meV_per_atom": 0, "magnetic_order": "none"}, "notes_on_the_results": {"notes": ["Every transition is moved up by 1.08 eV, which makes the least direct gap 5.05 eV, as in HSE06. That is also its band gap.", "The transition across r²SCAN's least direct gap, at Γ, is weak: its Kane energy 2|p|²/m is 0.81 eV, as a mean over polarisations. Several states lie at each end, and the Kane energy is summed over those at one end. The first transition at that point whose mean Kane energy is 1 eV or more lies 0.81 eV higher.", "Up to 12 eV, the mean ε₂, smoothed, has peaks of 5.5 at 7.0 eV, 5.0 at 8.3 eV and 5.4 at 11.1 eV.", "Spin–orbit coupling, which is left out, narrows the least direct gap by 0.09 eV, and may move the onsets by as much."]}, "run_times": {"this_property": ["HSE06 single point with band energies (10 atoms, 4×4×4 k-mesh, bands at 1 k-point): 13 s on 16 vCPUs (AMD EPYC).", "r²SCAN single point with independent-particle optics, 2 runs (10 atoms, 5×5×5 k-mesh): 7 s (1 k-point for the optics, 39 empty bands) and 87 s (52 empty bands) on 4 vCPUs (AMD EPYC).", "Together these used 9.7 vCPU-minutes."]}}